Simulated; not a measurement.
{"formula": "SrPd3P", "space_group": "Cm", "property": "optical response and colour of a metal", "method": {"name": "r²SCAN", "program": "dft", "known_error": "In our tests on 21 metals, its reflectance near 633 nm missed the measured one by 4 percentage points in the median, but by 19 to 28 in copper, TiN and AuAl₂, and in an earlier test by 38 in VN."}, "notes": ["The spectrum is that of independent particles, without local fields or spin–orbit coupling. The free electrons' damping isn't calculated, but taken as 0.1 eV. The transitions between bands are smeared by 0.1 eV, and their lifetimes, which would smooth peaks and dips, are left out.", "A reflectance is a flat surface's at normal incidence, and the colour is that of its mirror reflection in daylight. They and ε are means over polarisations. The film is free-standing and has that mean ε, and the sunlight is AM1.5G. The sphere is far smaller than the wavelength, and a value for a range is a mean over photon energy.", "The lowest plasmon is taken as the first energy at which ε₁ rises through zero with an ε₂ under 2, or under 5 if that zero is sharp. The strongest peak of energy loss can lie far higher. Over 8 eV ε₁ often grazes zero, so the plasmon can be many eV wide, and another zero could have counted. Its energy hasn't been tested against measurement."], "values": {"unscreened_plasma_energy_of_free_electrons_eV": 2.96, "least_unscreened_plasma_energy_over_polarisations_eV": 2.54, "polarisation_of_plasmon_and_onset": "in the direction in which the crystal conducts best", "lowest_plasmon_eV": 11.34, "interband_onset_eV": null, "reflectance_percent": {"450 nm": 47, "550 nm": 46, "633 nm": 47, "650 nm": 47}, "permittivity_at_633_nm": {"ε1": 4.1, "ε2": 16}, "interband_ε2": {"0.5 eV": 45, "0.75 eV": 28, "1 eV": 16, "1.25 eV": 18, "1.5 eV": 15, "2 eV": 16, "3 eV": 10, "5 eV": 4.2}, "colour_CIELAB": {"L*": 74, "a*": 2, "b*": -1, "C*": 2}, "sunlight_absorbed_by_an_opaque_piece_percent": 50, "daylight_through_a_10_nm_film_percent": 29, "width_of_hyperbolic_range_eV": 0.0, "absorption_of_a_small_sphere_in_water_um2_per_um3": {"400 to 700 nm": 18, "700 to 1350 nm": 6.7}, "mean_interband_ε2_from_800_to_2500_nm": 23}, "structure": {"cell": {"a": 9.691, "b": 8.83, "c": 4.423, "beta": 90.47}, "sites": [["Sr", "2a", 0, 0, 0], ["Sr", "2a", 0.4813, 0, 0.0063], ["Pd", "2a", 0.2414, 0, 0.4513], ["Pd", "2a", 0.7418, 0, 0.5363], ["Pd", "4b", 0.0617, 0.2504, 0.5161], ["Pd", "4b", 0.2426, 0.2778, 0.0261], ["P", "4b", 0.3239, 0.247, 0.5283]], "relaxed_in": "r²SCAN", "starting_structure": "a calculated one from the Alexandria database"}, "ground_state": {"method": "r²SCAN", "program": "dft", "energy_above_hull_meV_per_atom": 11, "magnetic_order": "none"}, "notes_on_the_results": {"notes": ["The free electrons' plasma energy is 2.96 eV (3.2 along c, 3.1 along b and 2.5 along a). The plasmon is given for light polarised in the direction in which the crystal conducts best. That polarisation's ε₁ first rises through zero at 0.43 eV, but with an ε₂ of 50 that is too damped to count as a plasmon. The lowest zero that is sharp, or has little loss, is the plasmon at 11.34 eV.", "Up to 8 eV, the mean ε₂ of the transitions between bands has a local peak of 44 at 0.6 eV. For light polarised in the direction in which the crystal conducts best, the ε₂ of the transitions between bands is already over 1 at 0.3 eV, the lowest energy that is looked at, so no onset is given. A clear window, in which it stays under 1 just above the plasmon, is looked for only where the plasmon lies under 5 eV.", "At 633 nm, depending on the polarisation, the reflectance runs from 44 to 52%, a contrast of 9 points by the unrounded values.", "The absorption of a small sphere of it in water has no strong, clear peak between 0.5 and 5 eV, but rises to 65 μm² per μm³ by 5 eV. The sphere's plasmon needs ε₁ near −3.5 and a small ε₂.", "From 2.45 eV to 3.30 eV, ε₁ is negative for one polarisation and positive for another, and that is the widest of several such stretches. But to count as hyperbolic it has to be larger in size than ε₂ in both, and no such range is 0.05 eV wide. Within that stretch it comes nearest at 3.12 eV, where ε is −4.3 + 9.9i nearly perpendicular to the bc plane and 1.4 + 9.5i at 4° from c.", "The remaining notes are on the crystal's structure and ground state.", "The crystal lies 11 meV per atom above another structure of this formula, one from OQMD in space group I4_1md."]}, "run_times": {"this_property": ["r²SCAN single point with independent-particle optics (10 atoms, 300 k-points, 150-point k-mesh for the optics, 166 bands, k·p interpolation between the k-points): 2.1 min on 4 vCPUs (AMD EPYC)."]}}